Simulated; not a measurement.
{"series": "Cl atoms in place of O in amorphous In–Ga–Zn oxide (In:Ga:Zn = 3:2:1)", "what_changes": "the site, named by the metals about the O that was taken out", "about": "These values are gathered from the members' own records, and the series may have further members that aren't given here. A pair of members is compared in the methods that have both. The methods disagree on it if two put it in opposite orders, each by more than any stated margin, and it's otherwise too close to tell if one is within that margin. Signs are counted likewise. A percentage is null where the mean size is within the margin. Agreement between methods doesn't show that they're right.", "quantities": [{"quantity": "the level (+1/−1) from the conduction edge, in eV", "methods_and_checks": ["Plane-wave PAW DFT in our DFT code, in periodic amorphous cells of about 72 metal atoms that a learned potential quenched and r²SCAN relaxed. r²SCAN found the structures, and the hybrids are single points there. DD-PBE0 has 1/ε∞ of exact exchange, and HISS is a double range-separated hybrid. Each site is an O that was chosen at random, apart from its cell's others. \"HSE06, relaxed\" is no single point, but has each structure converged again in HSE06. At each charge DFT relaxed starting structures about the site. Where a first round of those gave a form of the wanted sort, with an even number of electrons, a learned potential proposed more. The lowest form of that sort was taken, which needn't be the lowest in the cell. Where hops were searched, it then settled, step by step, into any lower minimum that it reaches with its charge kept, either over less than 0.2 eV or, if that minimum is no hop away, by a way no higher than its lowest hop. The film wasn't annealed about it. At +1 it's the ion Cl⁻ at the chosen O's site, or within 2.5 Å of it. At −1, r²SCAN searched for a form that traps two further electrons on metals, of which one lies within 4.2 Å of that site or of the ion. Where there is none, or the level (+1/−1) lies over the conduction edge, it's a shallow donor as far as this search shows, and any such trap is at most metastable. Its starts had the ion at or beside its site, so that form and level are for an ion that has had no time to diffuse away. Parting into a neutral vacancy and a distant ion is often lower, and is estimated apart, where both were calculated. That adds the vacancy's formation energy to that of the added ion that is its cell's lowest in r²SCAN, with no interaction or barrier. Charge 0 wasn't searched, since all three traps of one electron that we tested gave it to the band in a larger cell. A formation energy has the Fermi level at the same method's conduction edge, counts Cl from ½Cl₂ and O from ½O₂ at rest, and has Kumagai and Oba's correction for a charge's images. A level (q/q′) is the Fermi level at which those charges' lowest forms tie. Unless they say otherwise, levels are counted from the same method's conduction edge in the perfect cell, with its atoms at rest, so a positive one is in the band. The valence edge is that cell's highest filled level, and a level under it means that the holes would rather be in the band. Two charges' forms may lie at different places, and what is calculated from both then includes the energy of that move. A site that has no such form, as one that traps nothing, has no value. At 30 sites of ten such defects in three compositions, r²SCAN's search was repeated with up to twice the starts and other random shakes. Of their 55 forms, 51 kept their energy within 0.05 eV. The other four differed by 0.3 to 0.5 eV (20 to 35% of r²SCAN's mean gap), two each way, so a search can miss a lower form. The two that fell were among the five traps beside F or Cl, so the level (+1/−1) may well be too high, there by 0.15 eV. In cells four times as large, relaxed again in r²SCAN at the lower cutoff and with no new search, 55 formation energies moved by 0.13 eV, and 39 levels by 0.12 (root mean squares; both about 9% of that gap). Those of charged added O, of two holes and of two trapped electrons moved by up to 0.5. At the same structures, 16 r²SCAN levels differed in VASP by 0.04 eV, and 47 formation energies by 0.08 (root mean squares; 3 and 6% of that gap). At 15 sites this defect's formation energy at +1 was higher there, by 0.13 eV (9%) on average, for a reason that we haven't traced. From each method's conduction edge, 27 two-electron levels of added O, and of N, F or Cl in an O's place, lay on average 0.60 eV higher in r²SCAN than in the RPA with G₀W₀'s edge, and 0.42 higher in HSE06 (20 and 14% of G₀W₀'s gap). DD-PBE0's and HISS's differed from the RPA's by 2 and 4% of it (root mean squares). No energy or level of this defect in an amorphous film was compared with a measurement, so those and their trends with composition are unchecked. In crystals, the enthalpies of making ZnCl₂, GaCl₃ and InCl₃ from their metals' oxides and Cl₂, with O₂ given off, were compared with measured ones, at 298 K and with r²SCAN's harmonic modes. HSE06's were 0.06 eV off for each Cl (a root mean square; 25% of these small enthalpies), within our bar of 0.2 eV, r²SCAN's 28%, DD-PBE0's 24% and HISS's 9%. HSE06's changes between metals were off by 12% of the measured changes, within our bar of 50%. None has dispersion, which would lower these open crystals, so errors may cancel there. HSE06's gap of amorphous InGaZnO₄ is 21% under measured ones, and DD-PBE0's and HISS's are 8 to 9% over."], "members": [{"member": "cell 1, site 157 (In2GaZn)", "note": "One of its forms is shallow in r²SCAN.", "HSE06": 0.81, "DD-PBE0": 0.46, "HISS": 0.61, "HSE06, relaxed": 0.75}, {"member": "cell 2, site 82 (In2Zn)", "note": "Its charges' forms lie 2.7 Å apart. One of its forms is shallow in r²SCAN.", "r²SCAN": 0.8, "HSE06": 0.67, "DD-PBE0": 0.34, "HISS": 0.53, "HSE06, relaxed": 0.63}, {"member": "cell 3, site 141 (In2GaZn)", "note": "A form of it settled lower while its hops were searched. One of its forms is shallow in r²SCAN.", "HSE06": 1.32, "DD-PBE0": 0.95, "HISS": 0.95, "HSE06, relaxed": 1.26}, {"member": "cell 4, site 122 (In3Ga)", "note": "A form of it settled lower while its hops were searched.", "r²SCAN": 1.35, "HSE06": 1.15, "DD-PBE0": 0.78, "HISS": 0.79, "HSE06, relaxed": 1.07}, {"member": "cell 5, site 73 (In2Ga)", "note": "A form of it settled lower while its hops were searched. One of its forms is shallow in r²SCAN.", "HSE06": 1.23, "DD-PBE0": 0.88, "HISS": 1.06, "HSE06, relaxed": 1.17}, {"member": "cell 6, site 150 (InGaZn)", "r²SCAN": 1.1, "HSE06": 0.99, "DD-PBE0": 0.64, "HISS": 0.81, "HSE06, relaxed": 0.94}, {"member": "cell 7, site 80 (In2Ga2)", "note": "A form of it settled lower while its hops were searched.", "r²SCAN": 0.74, "HSE06": 0.61, "DD-PBE0": 0.25, "HISS": 0.29, "HSE06, relaxed": 0.58}, {"member": "cell 8, site 126 (InGa2)", "note": "A form of it settled lower while its hops were searched. One of its forms is shallow in r²SCAN.", "HSE06": 1.25, "DD-PBE0": 0.89, "HISS": 0.97, "HSE06, relaxed": 1.21}]}, {"quantity": "the formation energy at charge +1, in eV", "methods_and_checks": ["Plane-wave PAW DFT in our DFT code, in periodic amorphous cells of about 72 metal atoms that a learned potential quenched and r²SCAN relaxed. r²SCAN found the structures, and the hybrids are single points there. DD-PBE0 has 1/ε∞ of exact exchange, and HISS is a double range-separated hybrid. Each site is an O that was chosen at random, apart from its cell's others. \"HSE06, relaxed\" is no single point, but has each structure converged again in HSE06. At each charge DFT relaxed starting structures about the site. Where a first round of those gave a form of the wanted sort, with an even number of electrons, a learned potential proposed more. The lowest form of that sort was taken, which needn't be the lowest in the cell. Where hops were searched, it then settled, step by step, into any lower minimum that it reaches with its charge kept, either over less than 0.2 eV or, if that minimum is no hop away, by a way no higher than its lowest hop. The film wasn't annealed about it. At +1 it's the ion Cl⁻ at the chosen O's site, or within 2.5 Å of it. At −1, r²SCAN searched for a form that traps two further electrons on metals, of which one lies within 4.2 Å of that site or of the ion. Where there is none, or the level (+1/−1) lies over the conduction edge, it's a shallow donor as far as this search shows, and any such trap is at most metastable. Its starts had the ion at or beside its site, so that form and level are for an ion that has had no time to diffuse away. Parting into a neutral vacancy and a distant ion is often lower, and is estimated apart, where both were calculated. That adds the vacancy's formation energy to that of the added ion that is its cell's lowest in r²SCAN, with no interaction or barrier. Charge 0 wasn't searched, since all three traps of one electron that we tested gave it to the band in a larger cell. A formation energy has the Fermi level at the same method's conduction edge, counts Cl from ½Cl₂ and O from ½O₂ at rest, and has Kumagai and Oba's correction for a charge's images. A level (q/q′) is the Fermi level at which those charges' lowest forms tie. Unless they say otherwise, levels are counted from the same method's conduction edge in the perfect cell, with its atoms at rest, so a positive one is in the band. The valence edge is that cell's highest filled level, and a level under it means that the holes would rather be in the band. Two charges' forms may lie at different places, and what is calculated from both then includes the energy of that move. A site that has no such form, as one that traps nothing, has no value. At 30 sites of ten such defects in three compositions, r²SCAN's search was repeated with up to twice the starts and other random shakes. Of their 55 forms, 51 kept their energy within 0.05 eV. The other four differed by 0.3 to 0.5 eV (20 to 35% of r²SCAN's mean gap), two each way, so a search can miss a lower form. The two that fell were among the five traps beside F or Cl, so the level (+1/−1) may well be too high, there by 0.15 eV. In cells four times as large, relaxed again in r²SCAN at the lower cutoff and with no new search, 55 formation energies moved by 0.13 eV, and 39 levels by 0.12 (root mean squares; both about 9% of that gap). Those of charged added O, of two holes and of two trapped electrons moved by up to 0.5. At the same structures, 16 r²SCAN levels differed in VASP by 0.04 eV, and 47 formation energies by 0.08 (root mean squares; 3 and 6% of that gap). At 15 sites this defect's formation energy at +1 was higher there, by 0.13 eV (9%) on average, for a reason that we haven't traced. From each method's conduction edge, 27 two-electron levels of added O, and of N, F or Cl in an O's place, lay on average 0.60 eV higher in r²SCAN than in the RPA with G₀W₀'s edge, and 0.42 higher in HSE06 (20 and 14% of G₀W₀'s gap). DD-PBE0's and HISS's differed from the RPA's by 2 and 4% of it (root mean squares). No energy or level of this defect in an amorphous film was compared with a measurement, so those and their trends with composition are unchecked. In crystals, the enthalpies of making ZnCl₂, GaCl₃ and InCl₃ from their metals' oxides and Cl₂, with O₂ given off, were compared with measured ones, at 298 K and with r²SCAN's harmonic modes. HSE06's were 0.06 eV off for each Cl (a root mean square; 25% of these small enthalpies), within our bar of 0.2 eV, r²SCAN's 28%, DD-PBE0's 24% and HISS's 9%. HSE06's changes between metals were off by 12% of the measured changes, within our bar of 50%. None has dispersion, which would lower these open crystals, so errors may cancel there. HSE06's gap of amorphous InGaZnO₄ is 21% under measured ones, and DD-PBE0's and HISS's are 8 to 9% over."], "members": [{"member": "cell 1, site 157 (In2GaZn)", "r²SCAN": 1.07, "HSE06": 1.24, "DD-PBE0": 1.57, "HISS": 1.48, "HSE06, relaxed": 1.32}, {"member": "cell 2, site 82 (In2Zn)", "r²SCAN": 0.71, "HSE06": 0.99, "DD-PBE0": 1.33, "HISS": 1.36, "HSE06, relaxed": 1.02}, {"member": "cell 3, site 141 (In2GaZn)", "note": "A form of it settled lower while its hops were searched.", "r²SCAN": 1.66, "HSE06": 1.94, "HISS": 2.45, "HSE06, relaxed": 2.0}, {"member": "cell 4, site 122 (In3Ga)", "note": "A form of it settled lower while its hops were searched.", "r²SCAN": 1.81, "HSE06": 2.1, "DD-PBE0": 2.46, "HISS": 2.6, "HSE06, relaxed": 2.17}, {"member": "cell 5, site 73 (In2Ga)", "note": "Its own metals are InGaZn. A form of it settled lower while its hops were searched.", "r²SCAN": 1.42, "HSE06": 1.66, "DD-PBE0": 2.0, "HISS": 1.98, "HSE06, relaxed": 1.69}, {"member": "cell 6, site 150 (InGaZn)", "r²SCAN": 1.96, "HSE06": 2.09, "DD-PBE0": 2.42, "HISS": 2.33, "HSE06, relaxed": 2.15}, {"member": "cell 7, site 80 (In2Ga2)", "note": "Its own metals are InGa2. A form of it settled lower while its hops were searched.", "r²SCAN": 1.95, "HSE06": 2.16, "DD-PBE0": 2.51, "HISS": 2.59, "HSE06, relaxed": 2.2}, {"member": "cell 8, site 126 (InGa2)", "note": "Its own metals are InGa. A form of it settled lower while its hops were searched.", "r²SCAN": 0.82, "HSE06": 0.99, "DD-PBE0": 1.3, "HISS": 1.11, "HSE06, relaxed": 1.03}]}, {"quantity": "the formation energy at charge −1, in eV", "methods_and_checks": ["Plane-wave PAW DFT in our DFT code, in periodic amorphous cells of about 72 metal atoms that a learned potential quenched and r²SCAN relaxed. r²SCAN found the structures, and the hybrids are single points there. DD-PBE0 has 1/ε∞ of exact exchange, and HISS is a double range-separated hybrid. Each site is an O that was chosen at random, apart from its cell's others. \"HSE06, relaxed\" is no single point, but has each structure converged again in HSE06. At each charge DFT relaxed starting structures about the site. Where a first round of those gave a form of the wanted sort, with an even number of electrons, a learned potential proposed more. The lowest form of that sort was taken, which needn't be the lowest in the cell. Where hops were searched, it then settled, step by step, into any lower minimum that it reaches with its charge kept, either over less than 0.2 eV or, if that minimum is no hop away, by a way no higher than its lowest hop. The film wasn't annealed about it. At +1 it's the ion Cl⁻ at the chosen O's site, or within 2.5 Å of it. At −1, r²SCAN searched for a form that traps two further electrons on metals, of which one lies within 4.2 Å of that site or of the ion. Where there is none, or the level (+1/−1) lies over the conduction edge, it's a shallow donor as far as this search shows, and any such trap is at most metastable. Its starts had the ion at or beside its site, so that form and level are for an ion that has had no time to diffuse away. Parting into a neutral vacancy and a distant ion is often lower, and is estimated apart, where both were calculated. That adds the vacancy's formation energy to that of the added ion that is its cell's lowest in r²SCAN, with no interaction or barrier. Charge 0 wasn't searched, since all three traps of one electron that we tested gave it to the band in a larger cell. A formation energy has the Fermi level at the same method's conduction edge, counts Cl from ½Cl₂ and O from ½O₂ at rest, and has Kumagai and Oba's correction for a charge's images. A level (q/q′) is the Fermi level at which those charges' lowest forms tie. Unless they say otherwise, levels are counted from the same method's conduction edge in the perfect cell, with its atoms at rest, so a positive one is in the band. The valence edge is that cell's highest filled level, and a level under it means that the holes would rather be in the band. Two charges' forms may lie at different places, and what is calculated from both then includes the energy of that move. A site that has no such form, as one that traps nothing, has no value. At 30 sites of ten such defects in three compositions, r²SCAN's search was repeated with up to twice the starts and other random shakes. Of their 55 forms, 51 kept their energy within 0.05 eV. The other four differed by 0.3 to 0.5 eV (20 to 35% of r²SCAN's mean gap), two each way, so a search can miss a lower form. The two that fell were among the five traps beside F or Cl, so the level (+1/−1) may well be too high, there by 0.15 eV. In cells four times as large, relaxed again in r²SCAN at the lower cutoff and with no new search, 55 formation energies moved by 0.13 eV, and 39 levels by 0.12 (root mean squares; both about 9% of that gap). Those of charged added O, of two holes and of two trapped electrons moved by up to 0.5. At the same structures, 16 r²SCAN levels differed in VASP by 0.04 eV, and 47 formation energies by 0.08 (root mean squares; 3 and 6% of that gap). At 15 sites this defect's formation energy at +1 was higher there, by 0.13 eV (9%) on average, for a reason that we haven't traced. From each method's conduction edge, 27 two-electron levels of added O, and of N, F or Cl in an O's place, lay on average 0.60 eV higher in r²SCAN than in the RPA with G₀W₀'s edge, and 0.42 higher in HSE06 (20 and 14% of G₀W₀'s gap). DD-PBE0's and HISS's differed from the RPA's by 2 and 4% of it (root mean squares). No energy or level of this defect in an amorphous film was compared with a measurement, so those and their trends with composition are unchecked. In crystals, the enthalpies of making ZnCl₂, GaCl₃ and InCl₃ from their metals' oxides and Cl₂, with O₂ given off, were compared with measured ones, at 298 K and with r²SCAN's harmonic modes. HSE06's were 0.06 eV off for each Cl (a root mean square; 25% of these small enthalpies), within our bar of 0.2 eV, r²SCAN's 28%, DD-PBE0's 24% and HISS's 9%. HSE06's changes between metals were off by 12% of the measured changes, within our bar of 50%. None has dispersion, which would lower these open crystals, so errors may cancel there. HSE06's gap of amorphous InGaZnO₄ is 21% under measured ones, and DD-PBE0's and HISS's are 8 to 9% over."], "members": [{"member": "cell 1, site 157 (In2GaZn)", "note": "Its own metals are In2Zn. One of its forms is shallow in r²SCAN.", "HSE06": 2.86, "DD-PBE0": 2.5, "HISS": 2.69, "HSE06, relaxed": 2.82}, {"member": "cell 2, site 82 (In2Zn)", "note": "Its own metals are In2Ga. One of its forms is shallow in r²SCAN.", "HSE06": 2.33, "DD-PBE0": 2.0, "HISS": 2.41, "HSE06, relaxed": 2.27}, {"member": "cell 3, site 141 (In2GaZn)", "note": "Its own metals are InGaZn. One of its forms is shallow in r²SCAN.", "HSE06": 4.57, "DD-PBE0": 4.2, "HISS": 4.36, "HSE06, relaxed": 4.52}, {"member": "cell 4, site 122 (In3Ga)", "r²SCAN": 4.5, "HSE06": 4.39, "DD-PBE0": 4.01, "HISS": 4.18, "HSE06, relaxed": 4.31}, {"member": "cell 5, site 73 (In2Ga)", "note": "Its own metals are GaZn. One of its forms is shallow in r²SCAN.", "HSE06": 4.11, "DD-PBE0": 3.77, "HISS": 4.1, "HSE06, relaxed": 4.04}, {"member": "cell 6, site 150 (InGaZn)", "r²SCAN": 4.15, "HSE06": 4.06, "DD-PBE0": 3.7, "HISS": 3.95, "HSE06, relaxed": 4.03}, {"member": "cell 7, site 80 (In2Ga2)", "r²SCAN": 3.44, "HSE06": 3.38, "DD-PBE0": 3.0, "HISS": 3.17, "HSE06, relaxed": 3.35}, {"member": "cell 8, site 126 (InGa2)", "note": "Its own metals are InGa. One of its forms is shallow in r²SCAN.", "HSE06": 3.49, "DD-PBE0": 3.08, "HISS": 3.05, "HSE06, relaxed": 3.45}]}, {"quantity": "the Fermi level at which the ion at charge +1 would take two electrons and part into a neutral vacancy and a distant ion, from the conduction edge, in eV", "methods_and_checks": ["Plane-wave PAW DFT in our DFT code, in periodic amorphous cells of about 72 metal atoms that a learned potential quenched and r²SCAN relaxed. r²SCAN found the structures, and the hybrids are single points there. DD-PBE0 has 1/ε∞ of exact exchange, and HISS is a double range-separated hybrid. Each site is an O that was chosen at random, apart from its cell's others. \"HSE06, relaxed\" is no single point, but has each structure converged again in HSE06. At each charge DFT relaxed starting structures about the site. Where a first round of those gave a form of the wanted sort, with an even number of electrons, a learned potential proposed more. The lowest form of that sort was taken, which needn't be the lowest in the cell. Where hops were searched, it then settled, step by step, into any lower minimum that it reaches with its charge kept, either over less than 0.2 eV or, if that minimum is no hop away, by a way no higher than its lowest hop. The film wasn't annealed about it. At +1 it's the ion Cl⁻ at the chosen O's site, or within 2.5 Å of it. At −1, r²SCAN searched for a form that traps two further electrons on metals, of which one lies within 4.2 Å of that site or of the ion. Where there is none, or the level (+1/−1) lies over the conduction edge, it's a shallow donor as far as this search shows, and any such trap is at most metastable. Its starts had the ion at or beside its site, so that form and level are for an ion that has had no time to diffuse away. Parting into a neutral vacancy and a distant ion is often lower, and is estimated apart, where both were calculated. That adds the vacancy's formation energy to that of the added ion that is its cell's lowest in r²SCAN, with no interaction or barrier. Charge 0 wasn't searched, since all three traps of one electron that we tested gave it to the band in a larger cell. A formation energy has the Fermi level at the same method's conduction edge, counts Cl from ½Cl₂ and O from ½O₂ at rest, and has Kumagai and Oba's correction for a charge's images. A level (q/q′) is the Fermi level at which those charges' lowest forms tie. Unless they say otherwise, levels are counted from the same method's conduction edge in the perfect cell, with its atoms at rest, so a positive one is in the band. The valence edge is that cell's highest filled level, and a level under it means that the holes would rather be in the band. Two charges' forms may lie at different places, and what is calculated from both then includes the energy of that move. A site that has no such form, as one that traps nothing, has no value. At 30 sites of ten such defects in three compositions, r²SCAN's search was repeated with up to twice the starts and other random shakes. Of their 55 forms, 51 kept their energy within 0.05 eV. The other four differed by 0.3 to 0.5 eV (20 to 35% of r²SCAN's mean gap), two each way, so a search can miss a lower form. The two that fell were among the five traps beside F or Cl, so the level (+1/−1) may well be too high, there by 0.15 eV. In cells four times as large, relaxed again in r²SCAN at the lower cutoff and with no new search, 55 formation energies moved by 0.13 eV, and 39 levels by 0.12 (root mean squares; both about 9% of that gap). Those of charged added O, of two holes and of two trapped electrons moved by up to 0.5. At the same structures, 16 r²SCAN levels differed in VASP by 0.04 eV, and 47 formation energies by 0.08 (root mean squares; 3 and 6% of that gap). At 15 sites this defect's formation energy at +1 was higher there, by 0.13 eV (9%) on average, for a reason that we haven't traced. From each method's conduction edge, 27 two-electron levels of added O, and of N, F or Cl in an O's place, lay on average 0.60 eV higher in r²SCAN than in the RPA with G₀W₀'s edge, and 0.42 higher in HSE06 (20 and 14% of G₀W₀'s gap). DD-PBE0's and HISS's differed from the RPA's by 2 and 4% of it (root mean squares). No energy or level of this defect in an amorphous film was compared with a measurement, so those and their trends with composition are unchecked. In crystals, the enthalpies of making ZnCl₂, GaCl₃ and InCl₃ from their metals' oxides and Cl₂, with O₂ given off, were compared with measured ones, at 298 K and with r²SCAN's harmonic modes. HSE06's were 0.06 eV off for each Cl (a root mean square; 25% of these small enthalpies), within our bar of 0.2 eV, r²SCAN's 28%, DD-PBE0's 24% and HISS's 9%. HSE06's changes between metals were off by 12% of the measured changes, within our bar of 50%. None has dispersion, which would lower these open crystals, so errors may cancel there. HSE06's gap of amorphous InGaZnO₄ is 21% under measured ones, and DD-PBE0's and HISS's are 8 to 9% over."], "members": [{"member": "cell 1, site 157 (In2GaZn)", "r²SCAN": 1.2, "HSE06": 1.05, "DD-PBE0": 0.7, "HISS": 0.84, "HSE06, relaxed": 1.0}, {"member": "cell 2, site 82 (In2Zn)", "r²SCAN": 0.65, "HSE06": 0.5, "DD-PBE0": 0.15, "HISS": 0.24, "HSE06, relaxed": 0.46}, {"member": "cell 3, site 141 (In2GaZn)", "note": "A form of it settled lower while its hops were searched.", "r²SCAN": 0.91, "HSE06": 0.74, "DD-PBE0": 0.38, "HISS": 0.43, "HSE06, relaxed": 0.68}, {"member": "cell 4, site 122 (In3Ga)", "note": "A form of it settled lower while its hops were searched. The bare vacancy is shallow in r²SCAN.", "r²SCAN": 0.45, "HSE06": 0.25, "DD-PBE0": -0.1, "HISS": -0.03, "HSE06, relaxed": 0.19}, {"member": "cell 5, site 73 (In2Ga)", "note": "A form of it settled lower while its hops were searched.", "r²SCAN": 1.14, "HSE06": 1.01, "DD-PBE0": 0.66, "HISS": 0.83, "HSE06, relaxed": 0.96}, {"member": "cell 6, site 150 (InGaZn)", "r²SCAN": 0.58, "HSE06": 0.49, "DD-PBE0": 0.14, "HISS": 0.35, "HSE06, relaxed": 0.44}, {"member": "cell 7, site 80 (In2Ga2)", "note": "A form of it settled lower while its hops were searched.", "r²SCAN": 0.82, "HSE06": 0.73, "DD-PBE0": 0.37, "HISS": 0.46, "HSE06, relaxed": 0.67}, {"member": "cell 8, site 126 (InGa2)", "note": "A form of it settled lower while its hops were searched.", "r²SCAN": 1.17, "HSE06": 1.06, "DD-PBE0": 0.71, "HISS": 0.88, "HSE06, relaxed": 0.99}], "agreement": {"margin": 0.05, "all methods": {"on_each_member's_sign": {"agree": 7, "disagree": 1}, "on_each_pair's_order": {"agree": 23, "disagree": 1, "too_close_to_tell": 4}}, "HSE06 against r²SCAN": {"on_each_member's_sign": {"agree": 8, "disagree": 0}, "on_each_pair's_order": {"agree": 23, "disagree": 0, "too_close_to_tell": 5}, "mean_difference": -0.136, "mean_absolute_difference_as_percent_of_the_mean_size": 15.8, "mean_absolute_difference_in_changes_between_members_as_percent_of_their_mean_size": 13.4}, "DD-PBE0 against r²SCAN": {"on_each_member's_sign": {"agree": 7, "disagree": 1}, "on_each_pair's_order": {"agree": 23, "disagree": 0, "too_close_to_tell": 5}, "mean_difference": -0.489, "mean_absolute_difference_as_percent_of_the_mean_size": 56.5, "mean_absolute_difference_in_changes_between_members_as_percent_of_their_mean_size": 13.4}, "HISS against r²SCAN": {"on_each_member's_sign": {"agree": 7, "disagree": 0, "too_close_to_tell": 1}, "on_each_pair's_order": {"agree": 23, "disagree": 1, "too_close_to_tell": 4}, "mean_difference": -0.365, "mean_absolute_difference_as_percent_of_the_mean_size": 42.2, "mean_absolute_difference_in_changes_between_members_as_percent_of_their_mean_size": 30.7}, "HSE06, relaxed against r²SCAN": {"on_each_member's_sign": {"agree": 8, "disagree": 0}, "on_each_pair's_order": {"agree": 23, "disagree": 0, "too_close_to_tell": 5}, "mean_difference": -0.191, "mean_absolute_difference_as_percent_of_the_mean_size": 22.1, "mean_absolute_difference_in_changes_between_members_as_percent_of_their_mean_size": 13.4}}}, {"quantity": "the energy of filling the same site's vacancy from ½Cl₂, from charge 0 to +1, with electrons at the conduction edge, in eV", "methods_and_checks": ["Plane-wave PAW DFT in our DFT code, in periodic amorphous cells of about 72 metal atoms that a learned potential quenched and r²SCAN relaxed. r²SCAN found the structures, and the hybrids are single points there. DD-PBE0 has 1/ε∞ of exact exchange, and HISS is a double range-separated hybrid. Each site is an O that was chosen at random, apart from its cell's others. \"HSE06, relaxed\" is no single point, but has each structure converged again in HSE06. At each charge DFT relaxed starting structures about the site. Where a first round of those gave a form of the wanted sort, with an even number of electrons, a learned potential proposed more. The lowest form of that sort was taken, which needn't be the lowest in the cell. Where hops were searched, it then settled, step by step, into any lower minimum that it reaches with its charge kept, either over less than 0.2 eV or, if that minimum is no hop away, by a way no higher than its lowest hop. The film wasn't annealed about it. At +1 it's the ion Cl⁻ at the chosen O's site, or within 2.5 Å of it. At −1, r²SCAN searched for a form that traps two further electrons on metals, of which one lies within 4.2 Å of that site or of the ion. Where there is none, or the level (+1/−1) lies over the conduction edge, it's a shallow donor as far as this search shows, and any such trap is at most metastable. Its starts had the ion at or beside its site, so that form and level are for an ion that has had no time to diffuse away. Parting into a neutral vacancy and a distant ion is often lower, and is estimated apart, where both were calculated. That adds the vacancy's formation energy to that of the added ion that is its cell's lowest in r²SCAN, with no interaction or barrier. Charge 0 wasn't searched, since all three traps of one electron that we tested gave it to the band in a larger cell. A formation energy has the Fermi level at the same method's conduction edge, counts Cl from ½Cl₂ and O from ½O₂ at rest, and has Kumagai and Oba's correction for a charge's images. A level (q/q′) is the Fermi level at which those charges' lowest forms tie. Unless they say otherwise, levels are counted from the same method's conduction edge in the perfect cell, with its atoms at rest, so a positive one is in the band. The valence edge is that cell's highest filled level, and a level under it means that the holes would rather be in the band. Two charges' forms may lie at different places, and what is calculated from both then includes the energy of that move. A site that has no such form, as one that traps nothing, has no value. At 30 sites of ten such defects in three compositions, r²SCAN's search was repeated with up to twice the starts and other random shakes. Of their 55 forms, 51 kept their energy within 0.05 eV. The other four differed by 0.3 to 0.5 eV (20 to 35% of r²SCAN's mean gap), two each way, so a search can miss a lower form. The two that fell were among the five traps beside F or Cl, so the level (+1/−1) may well be too high, there by 0.15 eV. In cells four times as large, relaxed again in r²SCAN at the lower cutoff and with no new search, 55 formation energies moved by 0.13 eV, and 39 levels by 0.12 (root mean squares; both about 9% of that gap). Those of charged added O, of two holes and of two trapped electrons moved by up to 0.5. At the same structures, 16 r²SCAN levels differed in VASP by 0.04 eV, and 47 formation energies by 0.08 (root mean squares; 3 and 6% of that gap). At 15 sites this defect's formation energy at +1 was higher there, by 0.13 eV (9%) on average, for a reason that we haven't traced. From each method's conduction edge, 27 two-electron levels of added O, and of N, F or Cl in an O's place, lay on average 0.60 eV higher in r²SCAN than in the RPA with G₀W₀'s edge, and 0.42 higher in HSE06 (20 and 14% of G₀W₀'s gap). DD-PBE0's and HISS's differed from the RPA's by 2 and 4% of it (root mean squares). No energy or level of this defect in an amorphous film was compared with a measurement, so those and their trends with composition are unchecked. In crystals, the enthalpies of making ZnCl₂, GaCl₃ and InCl₃ from their metals' oxides and Cl₂, with O₂ given off, were compared with measured ones, at 298 K and with r²SCAN's harmonic modes. HSE06's were 0.06 eV off for each Cl (a root mean square; 25% of these small enthalpies), within our bar of 0.2 eV, r²SCAN's 28%, DD-PBE0's 24% and HISS's 9%. HSE06's changes between metals were off by 12% of the measured changes, within our bar of 50%. None has dispersion, which would lower these open crystals, so errors may cancel there. HSE06's gap of amorphous InGaZnO₄ is 21% under measured ones, and DD-PBE0's and HISS's are 8 to 9% over."], "members": [{"member": "cell 1, site 157 (In2GaZn)", "r²SCAN": -3.22, "HSE06": -2.81, "DD-PBE0": -2.52, "HISS": -3.0, "HSE06, relaxed": -2.75}, {"member": "cell 2, site 82 (In2Zn)", "r²SCAN": -2.09, "HSE06": -1.62, "DD-PBE0": -1.31, "HISS": -1.63, "HSE06, relaxed": -1.57}, {"member": "cell 3, site 141 (In2GaZn)", "r²SCAN": -2.45, "HSE06": -1.93, "DD-PBE0": -1.62, "HISS": -1.91, "HSE06, relaxed": -1.87}, {"member": "cell 4, site 122 (In3Ga)", "note": "The bare vacancy is shallow in r²SCAN.", "r²SCAN": -2.03, "HSE06": -1.59, "DD-PBE0": -1.31, "HISS": -1.71, "HSE06, relaxed": -1.52}, {"member": "cell 6, site 150 (InGaZn)", "r²SCAN": -1.78, "HSE06": -1.47, "DD-PBE0": -1.18, "HISS": -1.71, "HSE06, relaxed": -1.42}, {"member": "cell 7, site 80 (In2Ga2)", "r²SCAN": -1.97, "HSE06": -1.64, "DD-PBE0": -1.34, "HISS": -1.7, "HSE06, relaxed": -1.57}, {"member": "cell 8, site 126 (InGa2)", "r²SCAN": -3.43, "HSE06": -3.09, "DD-PBE0": -2.81, "HISS": -3.34, "HSE06, relaxed": -3.02}], "agreement": {"margin": 0.05, "all methods": {"on_each_member's_sign": {"agree": 7, "disagree": 0}, "on_each_pair's_order": {"agree": 15, "disagree": 3, "too_close_to_tell": 3}}, "HSE06 against r²SCAN": {"on_each_member's_sign": {"agree": 7, "disagree": 0}, "on_each_pair's_order": {"agree": 18, "disagree": 0, "too_close_to_tell": 3}, "mean_difference": 0.403, "mean_absolute_difference_as_percent_of_the_mean_size": 16.6, "mean_absolute_difference_in_changes_between_members_as_percent_of_their_mean_size": 12.8}, "DD-PBE0 against r²SCAN": {"on_each_member's_sign": {"agree": 7, "disagree": 0}, "on_each_pair's_order": {"agree": 18, "disagree": 0, "too_close_to_tell": 3}, "mean_difference": 0.697, "mean_absolute_difference_as_percent_of_the_mean_size": 28.8, "mean_absolute_difference_in_changes_between_members_as_percent_of_their_mean_size": 14.0}, "HISS against r²SCAN": {"on_each_member's_sign": {"agree": 7, "disagree": 0}, "on_each_pair's_order": {"agree": 15, "disagree": 3, "too_close_to_tell": 3}, "mean_difference": 0.281, "mean_absolute_difference_as_percent_of_the_mean_size": 11.6, "mean_absolute_difference_in_changes_between_members_as_percent_of_their_mean_size": 28.6}, "HSE06, relaxed against r²SCAN": {"on_each_member's_sign": {"agree": 7, "disagree": 0}, "on_each_pair's_order": {"agree": 18, "disagree": 0, "too_close_to_tell": 3}, "mean_difference": 0.464, "mean_absolute_difference_as_percent_of_the_mean_size": 19.2, "mean_absolute_difference_in_changes_between_members_as_percent_of_their_mean_size": 12.7}}}, {"quantity": "the energy of filling the same site's vacancy from ½Cl₂, from charge +2 to +1, with electrons at the conduction edge, in eV", "methods_and_checks": ["Plane-wave PAW DFT in our DFT code, in periodic amorphous cells of about 72 metal atoms that a learned potential quenched and r²SCAN relaxed. r²SCAN found the structures, and the hybrids are single points there. DD-PBE0 has 1/ε∞ of exact exchange, and HISS is a double range-separated hybrid. Each site is an O that was chosen at random, apart from its cell's others. \"HSE06, relaxed\" is no single point, but has each structure converged again in HSE06. At each charge DFT relaxed starting structures about the site. Where a first round of those gave a form of the wanted sort, with an even number of electrons, a learned potential proposed more. The lowest form of that sort was taken, which needn't be the lowest in the cell. Where hops were searched, it then settled, step by step, into any lower minimum that it reaches with its charge kept, either over less than 0.2 eV or, if that minimum is no hop away, by a way no higher than its lowest hop. The film wasn't annealed about it. At +1 it's the ion Cl⁻ at the chosen O's site, or within 2.5 Å of it. At −1, r²SCAN searched for a form that traps two further electrons on metals, of which one lies within 4.2 Å of that site or of the ion. Where there is none, or the level (+1/−1) lies over the conduction edge, it's a shallow donor as far as this search shows, and any such trap is at most metastable. Its starts had the ion at or beside its site, so that form and level are for an ion that has had no time to diffuse away. Parting into a neutral vacancy and a distant ion is often lower, and is estimated apart, where both were calculated. That adds the vacancy's formation energy to that of the added ion that is its cell's lowest in r²SCAN, with no interaction or barrier. Charge 0 wasn't searched, since all three traps of one electron that we tested gave it to the band in a larger cell. A formation energy has the Fermi level at the same method's conduction edge, counts Cl from ½Cl₂ and O from ½O₂ at rest, and has Kumagai and Oba's correction for a charge's images. A level (q/q′) is the Fermi level at which those charges' lowest forms tie. Unless they say otherwise, levels are counted from the same method's conduction edge in the perfect cell, with its atoms at rest, so a positive one is in the band. The valence edge is that cell's highest filled level, and a level under it means that the holes would rather be in the band. Two charges' forms may lie at different places, and what is calculated from both then includes the energy of that move. A site that has no such form, as one that traps nothing, has no value. At 30 sites of ten such defects in three compositions, r²SCAN's search was repeated with up to twice the starts and other random shakes. Of their 55 forms, 51 kept their energy within 0.05 eV. The other four differed by 0.3 to 0.5 eV (20 to 35% of r²SCAN's mean gap), two each way, so a search can miss a lower form. The two that fell were among the five traps beside F or Cl, so the level (+1/−1) may well be too high, there by 0.15 eV. In cells four times as large, relaxed again in r²SCAN at the lower cutoff and with no new search, 55 formation energies moved by 0.13 eV, and 39 levels by 0.12 (root mean squares; both about 9% of that gap). Those of charged added O, of two holes and of two trapped electrons moved by up to 0.5. At the same structures, 16 r²SCAN levels differed in VASP by 0.04 eV, and 47 formation energies by 0.08 (root mean squares; 3 and 6% of that gap). At 15 sites this defect's formation energy at +1 was higher there, by 0.13 eV (9%) on average, for a reason that we haven't traced. From each method's conduction edge, 27 two-electron levels of added O, and of N, F or Cl in an O's place, lay on average 0.60 eV higher in r²SCAN than in the RPA with G₀W₀'s edge, and 0.42 higher in HSE06 (20 and 14% of G₀W₀'s gap). DD-PBE0's and HISS's differed from the RPA's by 2 and 4% of it (root mean squares). No energy or level of this defect in an amorphous film was compared with a measurement, so those and their trends with composition are unchecked. In crystals, the enthalpies of making ZnCl₂, GaCl₃ and InCl₃ from their metals' oxides and Cl₂, with O₂ given off, were compared with measured ones, at 298 K and with r²SCAN's harmonic modes. HSE06's were 0.06 eV off for each Cl (a root mean square; 25% of these small enthalpies), within our bar of 0.2 eV, r²SCAN's 28%, DD-PBE0's 24% and HISS's 9%. HSE06's changes between metals were off by 12% of the measured changes, within our bar of 50%. None has dispersion, which would lower these open crystals, so errors may cancel there. HSE06's gap of amorphous InGaZnO₄ is 21% under measured ones, and DD-PBE0's and HISS's are 8 to 9% over."], "members": [{"member": "cell 1, site 157 (In2GaZn)", "r²SCAN": -2.88, "HSE06": -2.8, "DD-PBE0": -3.22, "HISS": -3.57, "HSE06, relaxed": -2.83}, {"member": "cell 2, site 82 (In2Zn)", "r²SCAN": -1.66, "HSE06": -1.52, "DD-PBE0": -1.93, "HISS": -2.08}, {"member": "cell 3, site 141 (In2GaZn)", "r²SCAN": -2.12, "HSE06": -1.97, "DD-PBE0": -2.39, "HISS": -2.61, "HSE06, relaxed": -2.01}, {"member": "cell 4, site 122 (In3Ga)", "HSE06": -1.43, "DD-PBE0": -1.85, "HISS": -2.09, "HSE06, relaxed": -1.47}, {"member": "cell 6, site 150 (InGaZn)", "r²SCAN": -1.38, "HSE06": -1.43, "DD-PBE0": -1.88, "HISS": -2.35, "HSE06, relaxed": -1.47}, {"member": "cell 7, site 80 (In2Ga2)", "r²SCAN": -2.05, "HSE06": -2.05, "DD-PBE0": -2.49, "HISS": -2.91, "HSE06, relaxed": -2.04}, {"member": "cell 8, site 126 (InGa2)", "r²SCAN": -2.56, "HSE06": -2.46, "DD-PBE0": -2.87, "HISS": -3.07, "HSE06, relaxed": -2.49}]}, {"quantity": "the barrier of the lowest hop found at charge +1 (Cl moves to another place), in eV", "methods_and_checks": ["Plane-wave PAW DFT in our DFT code, in periodic amorphous cells of about 72 metal atoms that a learned potential quenched and r²SCAN relaxed. r²SCAN found the structures, and the hybrids are single points there. DD-PBE0 has 1/ε∞ of exact exchange, and HISS is a double range-separated hybrid. Each site is an O that was chosen at random, apart from its cell's others. \"HSE06, relaxed\" is no single point, but has each structure converged again in HSE06. At each charge DFT relaxed starting structures about the site. Where a first round of those gave a form of the wanted sort, with an even number of electrons, a learned potential proposed more. The lowest form of that sort was taken, which needn't be the lowest in the cell. Where hops were searched, it then settled, step by step, into any lower minimum that it reaches with its charge kept, either over less than 0.2 eV or, if that minimum is no hop away, by a way no higher than its lowest hop. The film wasn't annealed about it. At +1 it's the ion Cl⁻ at the chosen O's site, or within 2.5 Å of it. At −1, r²SCAN searched for a form that traps two further electrons on metals, of which one lies within 4.2 Å of that site or of the ion. Where there is none, or the level (+1/−1) lies over the conduction edge, it's a shallow donor as far as this search shows, and any such trap is at most metastable. Its starts had the ion at or beside its site, so that form and level are for an ion that has had no time to diffuse away. Parting into a neutral vacancy and a distant ion is often lower, and is estimated apart, where both were calculated. That adds the vacancy's formation energy to that of the added ion that is its cell's lowest in r²SCAN, with no interaction or barrier. Charge 0 wasn't searched, since all three traps of one electron that we tested gave it to the band in a larger cell. A hop moves the defect by over 1.5 Å, or changes which anions are bonded to each other. It keeps its charge all the way, and in r²SCAN has a barrier back of at least 0.15 eV. Ways on which the charge leaves for a band weren't aimed at, and don't count. A move of under 2.5 Å counts only if the ion both loses a metal and gains one. Changing places with an O was hardly searched. A hop may only cross the void that it's in, and leaving that can take several times as much, so the lowest doesn't show how mobile it is. Its hops were aimed at places between the film's atoms. Most leave its own site vacant, though an O may move in. Those by way of a second vacancy, which may be far lower, weren't searched. A hop's barrier is r²SCAN's highest saddle over the start, with no zero-point energy or correction for images. Where it has several, those within 0.1 eV of that one were tested too, and some lower ones, as where its prefactor is large. Its rate adds the waiting time over any of them that lengthens the wait by a quarter or more in some method. An untested one may still be the slowest. A rate is along that one way, and counts no time in any minimum but the start. A hop's end may fall further. A single hop may be undone, so these aren't the activation energies of diffusion. A hop is a site's lowest of its sort in r²SCAN, even where the defect would sooner ionise. A site has no value where none of that sort was converged, and may have none where its search suggests a lower one, so those that have one needn't be typical. Nor has it one in a method in which the hop is shallow, with a filled level at its start or a counted saddle over the conduction edge or within 0.3 eV of it. Of a site's hops that end with the same sort of bonds among anions, only the lowest counts, and none does where a lower way was left unjoined. At 14 sites of seven such defects in two compositions, r²SCAN's search was repeated with about twice the starts and paths. Two, of F and Cl in an O's place, found lower starts and hadn't ended. Of the others' 14 lowest barriers, eight stayed within 0.05 eV, and six fell, by 3 to 23%, so a lower hop is often missed. Converged again in cells four times as large, in r²SCAN at the lower cutoff, 13 barriers moved by 0.06 eV (root mean square; 4% of their mean), and one of them by about 20%. Another, which moves 26 atoms, didn't converge there. At the same structures, 94 r²SCAN barriers, none of them O₂'s, differed in VASP by 0.05 eV (root mean square; 4% of their mean), and the oxide ion's by 9%. Against the RPA at the same structures, 131 barriers of F, Cl, N₂ and the oxide ion differed by 8% in r²SCAN, 4% in HSE06, 5% in DD-PBE0 and 14% in HISS (root mean squares, over their mean of 1.3 eV). These defects' prefactors weren't tested, and nor was the harmonic approximation. We know of no measured barrier or rate that is surely this defect's, so these values are unchecked."], "members": [{"member": "cell 2, site 82 (In2Zn)", "r²SCAN": 0.7, "HSE06": 0.66, "DD-PBE0": 0.66, "HISS": 0.68, "HSE06, relaxed": 0.66}, {"member": "cell 3, site 141 (In2GaZn)", "note": "It starts from a lower form than the first search's, into which it settled.", "r²SCAN": 2.24, "HSE06": 2.13, "DD-PBE0": 2.13, "HISS": 2.1, "HSE06, relaxed": 2.12}, {"member": "cell 4, site 122 (In3Ga)", "note": "It starts from a lower form than the first search's, into which it settled.", "r²SCAN": 2.22, "HSE06": 2.21, "DD-PBE0": 2.22, "HSE06, relaxed": 2.19}, {"member": "cell 5, site 73 (In2Ga)", "note": "Its own metals are InGaZn. It starts from a lower form than the first search's, into which it settled.", "r²SCAN": 1.0, "HSE06": 0.88, "DD-PBE0": 0.88, "HISS": 0.88, "HSE06, relaxed": 0.88}, {"member": "cell 6, site 150 (InGaZn)", "r²SCAN": 0.9, "HSE06": 1.27, "DD-PBE0": 1.33, "HISS": 1.82, "HSE06, relaxed": 1.28}, {"member": "cell 7, site 80 (In2Ga2)", "note": "Its own metals are InGa2. It starts from a lower form than the first search's, into which it settled.", "r²SCAN": 0.73, "HSE06": 0.77, "DD-PBE0": 0.76, "HISS": 0.8, "HSE06, relaxed": 0.76}, {"member": "cell 8, site 126 (InGa2)", "note": "Its own metals are InGa. It starts from a lower form than the first search's, into which it settled.", "r²SCAN": 3.52, "HSE06": 3.69, "DD-PBE0": 3.74, "HISS": 4.17, "HSE06, relaxed": 3.66}]}]}